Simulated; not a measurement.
{"formula": "La2Au4InSn3", "space_group": "P-4m2", "property": "plasma frequency and Fermi velocity", "method": {"name": "r²SCAN", "program": "The DFT code and BoltzTraP2 26.3.1", "known_error": "In our tests on 28 metals, its plasma frequencies missed the measured ones by 13% in the median and were mostly too high, most of all in the magnets Fe and FeSn, at 1.7 and 2.6 times the measured."}, "notes": ["BoltzTraP2 interpolated the bands from 544 irreducible k-points. The sums over the Fermi surface are at 300 K, without spin–orbit coupling. The plasma frequency is Drude's, unscreened. All electrons are taken to have one mean free path λ, which isn't calculated. Correlations that make electrons heavier are left out."], "values": {"plasma_frequency_eV": 4.51, "rms_fermi_velocity_1e5_m_per_s": 7.23, "resistivity_times_mean_free_path_1e-16_ohm_m2": 18.3, "lowest_plasma_frequency_eV": 3.6, "highest_plasma_frequency_eV": 4.91, "resistivity_times_mean_free_path_along_best_axis_1e-16_ohm_m2": 15.3, "resistivity_times_mean_free_path_along_worst_axis_1e-16_ohm_m2": 30.6}, "structure": {"cell": {"a": 4.636, "c": 11.303}, "sites": [["La", "2g", 0, 0.5, 0.2355], ["Au", "1a", 0, 0, 0], ["Au", "1b", 0.5, 0.5, 0], ["Au", "2g", 0, 0.5, 0.6356], ["In", "1c", 0.5, 0.5, 0.5], ["Sn", "1d", 0, 0, 0.5], ["Sn", "2g", 0, 0.5, 0.8691]], "relaxed_in": "r²SCAN", "starting_structure": "a calculated one from the Alexandria database"}, "ground_state": {"method": "r²SCAN", "program": "dft", "energy_above_hull_meV_per_atom": 0, "magnetic_order": "none"}, "notes_on_the_results": {"notes": ["The plasma frequency is 4.91 eV in the ab plane and 3.60 along c, with a root mean square of 4.51. On their own k-mesh, these sums have 0.36 states per eV and atom at the Fermi level.", "The resistivity times λ is 15.3 × 10⁻¹⁶ Ω m² in the ab plane and 30.6 along c, with a harmonic mean of 18.3."]}, "run_times": {"this_property": ["r²SCAN single point with band energies (10 atoms, 196 k-points, bands at 40 k-points): 34 s on 4 vCPUs (AMD EPYC).", "r²SCAN single point with band energies, 6 runs (10 atoms, 196 k-points): from 16 s (bands at 92 k-points) to 52 s (bands at 320 k-points) on 16 vCPUs (AMD EPYC), summing to 3.7 min.", "BoltzTraP2, band interpolation and Boltzmann transport, 4 runs (10 atoms, 5 bands): from 5 s (40 irreducible k-points) to 7 s (544 irreducible k-points) on 4 vCPUs (AMD EPYC), summing to 23 s.", "Together these used 63 vCPU-minutes."]}}